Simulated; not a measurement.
{"formula": "AcBr2F", "space_group": "R3m", "property": "spin–orbit splittings at the band edges", "method": {"name": "r²SCAN with spin–orbit coupling", "program": "dft", "known_error": "In our tests on 11 semiconductors with no atom heavier than tellurium, r²SCAN's split-off energies were typically 5% under the measured ones (in Carrier and Wei, arXiv:cond-mat/0403409), while its gaps are usually too narrow, and its spin splittings have had only one test against measurement (Sakano et al., arXiv:1205.3005)."}, "notes": ["The bands, and so the gap, were made self-consistent with spin–orbit coupling, with no atom moved.", "Coordinates of k are in the reciprocal axes of the conventional cell.", "The remaining notes are on the crystal's structure and ground state.", "The gap of a halide in r²SCAN+rVV10 is typically 25 to 35% too narrow, by our tests.", "With spin–orbit coupling a gap in r²SCAN+rVV10 is usually too narrow, so it needn't be nearer the real one than the gap without."], "caution": "Some of these results are doubtful; see the notes after them.", "values": {"r²SCAN_gap_without_the_coupling_eV": 4.73, "r²SCAN_gap_with_the_coupling_eV": 4.61, "valence_top_at": "Γ", "conduction_bottom_at": "zone-boundary point k = (0, 0, 1.5)", "valence_spin_splitting_meV": 0, "valence_spin_splitting_coefficient_α_eV_Å": "under 0.05", "conduction_spin_splitting_meV": 0, "conduction_spin_splitting_coefficient_α_eV_Å": "under 0.05"}, "structure": {"cell": {"a": 4.359, "c": 20.983}, "sites": [["Ac", "3a", 0, 0, 0], ["Br", "3a", 0, 0, 0.2384], ["Br", "3a", 0, 0, 0.428], ["F", "3a", 0, 0, 0.6665]], "relaxed_in": "r²SCAN+rVV10", "starting_structure": "a calculated one from the Alexandria database"}, "ground_state": {"method": "r²SCAN+rVV10", "program": "dft", "energy_above_hull_meV_per_atom": 14, "magnetic_order": "none"}, "notes_on_the_results": {"notes": ["Without the coupling, the valence edge at Γ has three levels within 336 meV. With it, the second pair of levels there lies 247 meV lower than the first, and the third 812 meV lower. The closest fit to one threefold level has a split-off energy of 641 meV. That doesn't count as a value, since levels so far apart may be unrelated, and fit by chance.", "Without the coupling, the conduction edge isn't a threefold level that lies clear of the other bands, so it gets no split-off energy.", "Spins at the valence edge: the band's two branches lie within 1 meV of each other. Near Γ they have no splitting that is linear in k, or one with a coefficient under 0.05 eV Å. The fit gives about 0.014, which is too small to be resolved here.", "Spins at the conduction edge: the band's two branches lie within 1 meV of each other. Near the zone-boundary point k = (0, 0, 1.5) they have no splitting that is linear in k, or one with a coefficient under 0.05 eV Å. The fit gives about 0.013, which is too small to be resolved here.", "The remaining notes are on the crystal's structure and ground state.", "The crystal's relaxation began in space group Cm with 4 atoms in the primitive cell, and ended within 0.03 Å of the higher symmetry of space group R3m."]}, "run_times": {"this_property": ["r²SCAN single point, 2 runs (4 atoms): 7 s (81 k-points) and 20 s (375 k-points) on 4 vCPUs (Intel Xeon).", "r²SCAN single point with band energies, 2 runs (4 atoms, 81 k-points): 9 s (bands at 21 k-points) and 19 s (bands at 161 k-points) on 4 vCPUs.", "r²SCAN+SOC single point with band energies (4 atoms, 81 k-points, with a search for the band edges over many further k-points): 28 s on 16 vCPUs (AMD EPYC).", "Together these used 11 vCPU-minutes."]}}